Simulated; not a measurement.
{"formula": "La2AgSe", "space_group": "Cmcm", "property": "orbital make-up of the electronic states", "method": {"name": "r²SCAN+rVV10, with Löwdin's projections of the states", "program": "our DFT code", "known_error": "In our tests on 61 crystals, our DFT code and VASP agreed within 0.05 eV on a centre and 1 point on a share nine times in ten, but another choice of orbitals often changes a share by 10 to 60% of itself, and typically moves a centre by 0.1 eV, or by 0.3 for an early metal's d and 0.7 for a metal's p."}, "notes": ["Our DFT code projects the states on free atoms' orbitals, made orthogonal by Löwdin's method, and our own script averages over energy, so counts and shares are approximate.", "A shell's centre is the mean energy of the middle 80% of its filled states, over all its element's atoms, and its marks are the means around their 10% and 90% points. Its count includes its share of the bonds, so a formally empty shell has one too.", "Energies are from the Fermi level, and states are counted down to −12 eV, or −17 for La 5d and Se 4p. A shell may have gaps between its marks, so its centre is a mean and needn't be a level. Weight in a distant band can pull a mark far out, and the centre too.", "Densities of states are of both spins, and are converged to about 5%, except beside narrow peaks and in dips. Those at the Fermi level are averaged over about 0.1 eV, so beside a steep edge they take in its tail.", "The rest of the states lies in shells that aren't named, such as most elements' outer s, or in no orbital, as between the atoms. Most metals' empty p shells aren't projected on, so their neighbours' counts and shares take in part of that weight.", "The d shell of La is wide enough to take in part of the neighbours' states, so its weight in the filled states and at the Fermi level can be too high.", "The f shell of La is empty in the free atom, so its count is mixed in from other states, and its weight in the filled states and at the Fermi level depends much on the projection.", "These states are calculated without spin–orbit coupling, which would split Se 4p."], "structure": {"cell": {"a": 4.21, "b": 24.853, "c": 4.386}, "sites": [["La", "4c", 0, 0.0704, 0.25], ["La", "4c", 0, 0.3129, 0.25], ["Ag", "4c", 0, 0.4607, 0.25], ["Se", "4c", 0, 0.1917, 0.25]], "relaxed_in": "r²SCAN+rVV10", "starting_structure": "a calculated one from the Alexandria database"}, "values": {"filled_shells": {"La 5d": {"electrons_per_atom": 2.2, "centre_eV": -2.26, "lower_mark_eV": -6.3, "upper_mark_eV": -0.2}, "La 4f": {"electrons_per_atom": 0.1, "centre_eV": -2.18, "lower_mark_eV": -5.0, "upper_mark_eV": -0.1}, "Ag 4d": {"electrons_per_atom": 9.7, "centre_eV": -5.24, "lower_mark_eV": -5.7, "upper_mark_eV": -4.7}, "Se 4p": {"electrons_per_atom": 4.4, "centre_eV": -4.35, "lower_mark_eV": -5.1, "upper_mark_eV": -3.7}}, "states_at_the_fermi_level_per_eV_per_atom": 0.67, "mean_states_per_eV_per_atom_in_ranges_from_the_fermi_level": {"−1.5 to 0 eV": 0.51, "−0.3 to 0 eV": 0.77, "0 to 0.3 eV": 0.82, "0 to 1.5 eV": 1.14}, "shares_at_the_fermi_level_percent": {"La 5d": 69, "La 4f": 9, "Se 4p": 3, "Ag 4d": 2, "the rest": 17}, "states_at_the_fermi_level_per_eV_per_atom_of_its_element": {"La 5d": 0.92, "La 4f": 0.12, "Ag 4d": 0.051, "Se 4p": 0.078}}, "ground_state": {"method": "r²SCAN+rVV10", "program": "our DFT code", "energy_above_hull_meV_per_atom": 34, "magnetic_order": "none"}, "notes_on_the_results": {"notes": ["Within 1.5 eV of the Fermi level the density of states, per eV and atom and averaged over about 0.1 eV, is highest (3.58) at the upper end of that range. Within 1.5 eV of the Fermi level it is lowest (0.054) at −1.40 eV."]}, "run_times": {"this_property": ["Our DFT code, r²SCAN+rVV10 single point with density of states (8 atoms, 648 k-points, 3,840-point k-mesh for the density of states): 71 s on 16 vCPUs (AMD EPYC)."]}}